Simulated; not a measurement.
{"film": "amorphous In–Ga–Zn oxide (In:Ga:Zn = 1:1:2)", "defect": "an oxygen vacancy", "method": "Plane-wave PAW DFT in VASP 6.6.1, with the potentials In_d, Ga_d_GW, Zn, O and H, at 450 eV, in a periodic amorphous cell of about 72 metal atoms, made self-consistent at the one k-point (¼, ¼, ¼). Each run begins with a rough one in PBEsol, which in a charged cell gives a BRMIX warning, as it starts from neutral atoms. Every run is a single point at a structure that r²SCAN relaxed in our DFT code, in a cell that a learned potential had quenched. A defect's structure is a minimum from a search about one site. It needn't be the lowest there, nor its charge the stable one. The cell has one defect for about 100 O, and a uniform background cancels any charge. Its O are matched to the perfect film's by the least movement, which also names any vacant site, and a distance from the defect is from the nearest of that site and its H. The O K edge is the absorption of X-rays by one O's 1s electron, in the dipole approximation, as the mean of three polarisations. The cell is made self-consistent, without spin, with a whole 1s electron or half of one taken from that O and from the cell, in the meta-GGA r²SCAN or LAK. With that density held, the empty levels are found at four special k-points. A line's energy is its level, plus the cost in total energy of the whole hole in the same functional, plus one constant for each method, which puts crystalline ZnO's highest peak at 537.6 eV, the median of seven published spectra, which span 1.1 eV. Lines are Gaussians, 1 eV wide at half height, and there are no vibrations or excitations of a second electron. Everything is for 528 to 548 eV. The edge is where the cross-section first reaches 0.25 Mb, the mean energy is weighted by it, and a peak is a maximum that stands out by 3% of the highest. An initial-state shift is the depth of r²SCAN's 1s level with no hole, less the mean in the perfect cell. For that, the levels of the half of the atoms that lie furthest from the defect are aligned with the perfect cell's. The O is the hydroxyl's, or at a vacancy the one within 4 Å whose level the vacancy changes most, up or down. It's compared with the O at the same site of the perfect film. A film's spectrum would be the mean over all its O. In, Ga and Zn count as bonded to O within 2.65, 2.35 and 2.5 Å, and to H within 2.45, 2.2 and 2.25, and H to O within 1.3.", "film's_making": "The film is modelled by 8 cubic, periodic and stoichiometric cells of 162 atoms, with no surface and no hydrogen of their own. A learned potential cooled each from a melt, at 30 K/ps from 1,900 to 700 K, at no pressure. Most compositions were cooled more slowly, but those like this one then tend to crystallise. r²SCAN relaxed the cells to zero pressure, though a cube keeps a shear stress of about 1 GPa, and aged them: it put a vacancy (neutral, and +2) or a proton at each O, or a hydride beside each metal atom, relaxed, undid that and relaxed again, and kept any form that was over 0.04 eV lower with no O–O or metal–metal bond. A wider search can still find lower ones. A sputtered or ALD film isn't made so, and its structure may differ.", "known_errors": "At three sites in r²SCAN with a whole hole, a 3×3×3 mesh in place of the four k-points changed the cross-section by 1% on average, and moved the edge and peaks by at most 0.1 eV, though a faint peak can come or go. No larger cell was tried, and no second code has repeated a spectrum.", "lab_check": "Six measured peaks of crystalline β-Ga₂O₃, In₂O₃ and Mg(OH)₂ were compared with our nearest ones. On the scale that we had fixed beforehand, from the highest peaks of ZnO and MgO, r²SCAN's with a whole hole were 1.0 eV off on average, or 30% of the peaks' spacing, which misses our bar of 15%. That matched different peaks of MgO, so after seeing the spectra we set the scale here on ZnO alone. On it the miss is 0.5 eV (15%) with a whole hole in either functional, which is no fresh test. Half a hole does as well on the oxides, but gives no separate first peak in the hydroxide. The heights weren't checked, and we found no measured spectrum of a film like these or of a defect.", "series": "O K edges: oxygen vacancies in amorphous In–Ga–Zn oxide (In:Ga:Zn = 1:1:2)", "cell": {"name": "cell 8, site 130", "atoms_with_no_defect": "In18 Ga18 Zn36 O90", "side_Å": 12.73, "film's_density_g/cm³": 5.67}, "charge": "0", "metals_about_the_vacant_site_in_the_perfect_film": "InGaZn2", "atoms_within_4_Å_of_the_defect_or_described_below,_by_their_numbers_in_this_cell,_xyz_in_Å": "the vacant site: 0.00 0.00 0.00; Ga 29: 0.91 0.22 1.31; In 0: -0.47 -1.54 -0.16; O 84: -1.91 -0.77 -1.54; O 126: 1.10 2.08 1.05; Zn 60: 1.43 0.11 -2.26; O 108: 0.52 -1.60 -2.22; O 125: -0.08 -0.20 2.87; Zn 69: -2.91 0.29 -0.16; O 99: -2.45 -1.58 1.00; Ga 28: 1.14 2.86 -0.58; O 144: -0.58 2.97 -1.27; O 91: 2.64 -0.08 1.97; O 160: 0.24 1.15 -3.28; O 118: -0.15 -3.40 0.80; Zn 52: -1.88 -1.06 2.77; O 139: 3.12 -0.08 -1.63; O 138: -2.90 1.72 1.32; In 6: -1.07 -0.62 -3.46", "O": "atom 144", "is": "the most changed O within 4 Å", "neighbours_(and_how_many_O_each_metal_has)": "Ga at 1.85 Å (4 O), Zn at 1.92 Å (5 O), In at 2.04 Å (5 O)", "from_the_defect_Å": 3.28, "in_the_perfect_film": "Ga at 1.87 Å (4 O), Zn at 2.06 Å (5 O), In at 2.08 Å (5 O), Zn at 2.31 Å (5 O)", "moved_from_there_Å": 0.26, "initial-state_shift_in_r²SCAN_eV": -0.28, "of_which_the_change_from_the_perfect_film_eV": -0.46, "absorption_in_the_perfect_film": {"cross-section_in_Mb_at_every_0.5_eV_from_528_eV": {"r²SCAN, whole hole": "0.00 0.00 0.00 0.00 0.00 0.01 0.07 0.17 0.38 0.67 0.87 0.84 0.68 0.58 0.62 0.73 0.82 0.89 0.93 0.92 0.89 0.82 0.74 0.65 0.56 0.49 0.47 0.50 0.47 0.41 0.38 0.35 0.33 0.30 0.30 0.33 0.35 0.32 0.29 0.30 0.32", "r²SCAN, half a hole": "0.00 0.00 0.00 0.00 0.01 0.03 0.09 0.22 0.42 0.68 0.87 0.85 0.70 0.60 0.64 0.74 0.83 0.90 0.97 1.10 1.14 1.09 0.98 0.86 0.71 0.63 0.68 0.68 0.57 0.51 0.48 0.45 0.40 0.38 0.41 0.43 0.39 0.34 0.33 0.35 0.34", "LAK, whole hole": "0.00 0.00 0.00 0.00 0.00 0.02 0.08 0.19 0.41 0.70 0.84 0.77 0.61 0.55 0.62 0.74 0.84 0.87 0.87 0.86 0.85 0.79 0.72 0.63 0.55 0.48 0.46 0.48 0.45 0.39 0.37 0.34 0.33 0.30 0.29 0.33 0.36 0.32 0.28 0.29 0.31"}, "peaks_in_eV_(and_Mb)": {"r²SCAN, whole hole": "533.1 (0.88), 537.1 (0.93), 541.5 (0.50), 545.9 (0.35)", "r²SCAN, half a hole": "533.2 (0.89), 537.8 (1.14), 541.2 (0.70), 545.4 (0.43)", "LAK, whole hole": "533.0 (0.84), 536.8 (0.88), 545.9 (0.36)"}, "edge_eV": {"r²SCAN, whole hole": 531.72, "r²SCAN, half a hole": 531.6, "LAK, whole hole": 531.66}, "mean_energy_eV": {"r²SCAN, whole hole": 538.42, "r²SCAN, half a hole": 538.68, "LAK, whole hole": 538.4}}, "absorption_with_the_defect": {"cross-section_in_Mb_at_every_0.5_eV_from_528_eV": {"r²SCAN, whole hole": "0.00 0.00 0.00 0.00 0.00 0.03 0.09 0.21 0.45 0.72 0.73 0.61 0.55 0.58 0.60 0.64 0.68 0.78 0.88 0.89 0.81 0.76 0.72 0.65 0.59 0.56 0.58 0.60 0.53 0.45 0.42 0.40 0.38 0.36 0.37 0.40 0.41 0.38 0.33 0.33 0.33", "r²SCAN, half a hole": "0.00 0.00 0.00 0.00 0.02 0.05 0.12 0.25 0.47 0.68 0.74 0.68 0.62 0.59 0.58 0.60 0.67 0.79 0.93 0.99 0.97 0.96 0.90 0.81 0.71 0.70 0.79 0.78 0.66 0.58 0.53 0.50 0.46 0.45 0.49 0.53 0.49 0.42 0.39 0.38 0.37", "LAK, whole hole": "0.00 0.00 0.00 0.00 0.00 0.03 0.10 0.23 0.49 0.74 0.71 0.56 0.51 0.56 0.61 0.66 0.70 0.77 0.84 0.84 0.78 0.73 0.70 0.64 0.57 0.53 0.56 0.57 0.50 0.43 0.40 0.38 0.37 0.35 0.37 0.41 0.42 0.37 0.33 0.33 0.33"}, "peaks_in_eV_(and_Mb)": {"r²SCAN, whole hole": "532.7 (0.76), 537.3 (0.90), 541.4 (0.60), 545.9 (0.42)", "r²SCAN, half a hole": "532.9 (0.74), 537.5 (0.99), 541.2 (0.80), 545.5 (0.53)", "LAK, whole hole": "532.6 (0.76), 537.3 (0.85), 541.3 (0.58), 545.8 (0.42)"}, "edge_eV": {"r²SCAN, whole hole": 531.61, "r²SCAN, half a hole": 531.49, "LAK, whole hole": 531.56}, "mean_energy_eV": {"r²SCAN, whole hole": 538.79, "r²SCAN, half a hole": 539.08, "LAK, whole hole": 538.76}}, "change_from_the_perfect_film_eV": {"edge": {"r²SCAN, whole hole": -0.11, "r²SCAN, half a hole": -0.1, "LAK, whole hole": -0.1}, "mean energy": {"r²SCAN, whole hole": 0.37, "r²SCAN, half a hole": 0.4, "LAK, whole hole": 0.37}}, "run_times": ["r²SCAN ground state, with core levels and field gradients, in VASP, 2 runs (161 to 162 atoms): 563 to 724 s each on 16 vCPUs (AMD EPYC, Intel Xeon).", "r²SCAN single point with a core hole, and its absorption at that density, in VASP, 2 runs (161 to 162 atoms): 1,697 to 2,206 s each on 16 vCPUs (AMD EPYC).", "r²SCAN single point with half a core hole, and its absorption at that density, in VASP, 2 runs (161 to 162 atoms): 1,804 to 2,119 s each on 16 vCPUs (AMD EPYC).", "LAK single point with a core hole, and its absorption at that density, in VASP, 2 runs (161 to 162 atoms): 2,350 to 2,538 s each on 16 vCPUs (AMD EPYC).", "LAK ground state, with core levels and field gradients, in VASP, 2 runs (161 to 162 atoms): 510 to 1,160 s each on 16 vCPUs (Intel Xeon)."]}